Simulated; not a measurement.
{"formula": "InSb2Se4Br", "space_group": "C2/m", "property": "the band gap in the modified Becke–Johnson potential, a semilocal stand-in for a hybrid", "method": {"name": "the mBJ potential, starting from the crystal as relaxed in r²SCAN+rVV10", "program": "VASP 6.6.1", "in_general": "Tran and Blaha's potential (2009) is made for gaps. It is self-consistent on the ground state's structure and magnetic order, without spin–orbit coupling. In our tests against measured gaps, it erred by 0.2 eV without bias for 29 common s–p semiconductors, where r²SCAN was 0.55 too low. mBJ averaged 0.7 too low for wide-gap insulators, 0.4 for empty d shells and 1.3 for copper(I). Open d shells can be far off. VASP gives the potential and its levels, and our own scripts find the band edges."}, "structure": {"cell": {"a": 20.929, "b": 4.005, "c": 12.056, "beta": 118.65}, "sites": [["In", "4i", 0.1636, 0, 0.4394], ["Sb", "4i", 0.2038, 0, 0.0933], ["Sb", "4i", 0.4523, 0, 0.2222], ["Se", "4i", 0.0381, 0, 0.2162], ["Se", "4i", 0.1798, 0, 0.8594], ["Se", "4i", 0.2877, 0, 0.6556], ["Se", "4i", 0.4015, 0, 0.9768], ["Br", "4i", 0.395, 0, 0.4669]], "relaxed_in": "r²SCAN+rVV10", "starting_structure": "a measured one from the Crystallography Open Database"}, "values": {"band_gap_in_mBJ_in_eV": null, "excess_of_the_least_direct_gap_over_the_band_gap_in_mBJ_in_eV": null}, "notes_on_the_results": {"notes": ["Band gap in mBJ, by VASP, on the structure that r²SCAN+rVV10 gave: not settled, since its levels did not come out the same twice. On its self-consistent mesh alone it had a gap of 1.57 eV, which can't be trusted and isn't counted."]}, "run_times": {"this_calculation": ["VASP, mBJ ground state and band-edge search, with its SCF unconverged (16 atoms, 24 k-points): 19 min on 16 vCPUs (AMD EPYC)."]}}